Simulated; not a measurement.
{"formula": "BaCu4O4", "space_group": "P4/nbm", "property": "magnetic ground state among collinear orders", "method": {"name": "r²SCAN+U (U = 3 eV on Cu)", "program": "dft", "known_error": "It can choose the wrong order, or give one to a crystal that really has none, and on three antiferromagnets of divalent Cu in our tests, r²SCAN with a U made the strongest coupling 1.3 to 1.9 times the measured one. Its competing phases and elements may have used one too. Put on one zero, their energies agreed within 0.13 meV per atom in nine of ten, but about one magnetic run in fifty ended in another state."}, "notes": ["The moments are spins alone, and a site's is that within a sphere whose radius is about 0.4 of its atom's shortest bond.", "A label such as Cu1 counts that element's sites, in the structure's order."], "caution": "Some of these results are doubtful; see the notes after them.", "structure": {"origin_choice": 2, "cell": {"a": 6.321, "c": 6.61}, "sites": [["Ba", "2a", 0.25, 0.25, 0], ["Cu", "4f", 0, 0, 0.5], ["Cu", "4h", 0.75, 0.25, 0.2833], ["O", "8m", 0.0486, 0.9514, 0.2355]], "relaxed_in": "r²SCAN+U (U = 3 eV on Cu)", "starting_structure": "a calculated one from the Materials Project"}, "values": {"magnetic_order": "ferromagnetic", "kind_of_order_is_decided_in_this_method": false, "net_moment_μB_per_formula_unit": 2.0, "magnetisation_T": 0.18, "site_moments_μB": {"Cu1": 0.26, "Cu2": 0.37, "O": 0.15}, "spin_polarisation_at_fermi_level_percent": -100, "whole_band_gap_of_the_insulating_spin_eV": 2.24, "list_of_orders": [{"order": "parallel spins", "energy_meV_per_magnetic_atom": 0}, {"order": "spins opposed in none of the bridged Cu1–Cu2 pairs at 2.65 Å, none of the Cu2–Cu2 pairs at 2.87 Å and all at 3.74 Å", "energy_meV_per_magnetic_atom": 0.8}, {"order": "spins opposed in all of the bridged Cu1–Cu2 pairs at 2.65 Å, all of the Cu2–Cu2 pairs at 2.87 Å and none at 3.74 Å", "energy_meV_per_magnetic_atom": 7.8}]}, "ground_state": {"method": "r²SCAN+U", "program": "dft", "energy_above_hull_meV_per_atom": 107}, "notes_on_the_results": {"notes": ["By their coarse meshes of k-points, the list's energies can be several meV off.", "The polarisation is averaged over about 0.1 eV, and is negative since it favours the minority spin.", "The magnetic order is undecided, since the lowest states are too close to rank with confidence. One of them has opposed spins and no net moment, and the values are for another.", "This is the lowest state found from 36 collinear starts. The list's distances and energies, per Cu, are from rougher runs with fewer k-points, on the structure relaxed from parallel spins. With the full k-points, and relaxed only where that promised a gain, the best other state lies 0.7 meV per Cu higher. The list leaves out further states, from +9.0 up.", "The electrons with a U may settle in several states, and this is the lowest that a search found in this cell.", "It is a half-metal, with its gap in the majority spin.", "The crystal comes out as a metal with its U, which suits insulators: a U favours moments, and an order of charges or orbitals that would open a gap can be missed."]}}